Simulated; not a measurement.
{"formula": "La3Fe2Pd2Ge4", "space_group": "Immm", "property": "magnetic ground state among collinear orders", "method": {"name": "r²SCAN", "program": "dft", "known_error": "On metals of V to Ni other than oxides and halides in our tests, it told rightly whether a magnet has a net moment or is an antiferromagnet in 82 of 96, made strong magnets' net moments 14% too large on average, and gave moments to 13 of 22 that have no magnetic order. Its competing phases and elements may have used any of our builds. Put on one zero, their energies agreed within 0.13 meV per atom in nine of ten, but about one magnetic run in fifty ended in another state."}, "notes": ["The moments are spins alone, and a site's is that within a sphere whose radius is about 0.4 of its atom's shortest bond.", "r²SCAN puts the magnetic metals Cr, Fe and Co too low in energy beside many of their compounds, so one that has been made can seem unstable, most of all where that element is among its competing phases.", "Plain r²SCAN's moments in the antiferromagnetic metals that we tested were about right where the measured ones are large, but 1 to 2 μB too high where those are about 2 μB or less. Plain r²SCAN also gives moments, small or large, to many metals that have no magnetic order."], "caution": "Some of these results are doubtful; see the notes after them.", "structure": {"cell": {"a": 4.16, "b": 4.318, "c": 25.609}, "sites": [["La", "2a", 0, 0, 0], ["La", "4j", 0.5, 0, 0.3512], ["Fe", "4i", 0, 0, 0.2505], ["Pd", "4j", 0.5, 0, 0.0979], ["Ge", "4i", 0, 0, 0.4511], ["Ge", "4j", 0.5, 0, 0.1982]], "relaxed_in": "r²SCAN", "starting_structure": "a calculated one from the Open Quantum Materials Database"}, "values": {"magnetic_order": "antiferromagnetic", "kind_of_order_is_decided_in_this_method": true, "net_moment_μB_per_formula_unit": 0.0, "site_moments_μB": {"Fe": [2.81, -2.81]}, "list_of_orders": [{"order": "the ground state's order (spins opposed in half of the Fe–Fe pairs at 2.96 Å, all at 4.07 Å, all at 4.29 Å and none at 13.05 Å)", "energy_meV_per_magnetic_atom": -85}, {"order": "spins opposed in half of the Fe–Fe pairs at 2.96 Å, all at 4.07 Å, all at 4.29 Å and all at 13.05 Å", "energy_meV_per_magnetic_atom": -84}, {"order": "spins opposed in half of the Fe–Fe pairs at 2.96 Å, all at 4.07 Å, none at 4.29 Å and none at 13.05 Å", "energy_meV_per_magnetic_atom": -32}, {"order": "spins opposed in half of the Fe–Fe pairs at 2.96 Å, all at 4.07 Å, none at 4.29 Å and all at 13.05 Å", "energy_meV_per_magnetic_atom": -32}, {"order": "parallel spins", "energy_meV_per_magnetic_atom": 0}, {"order": "spins opposed in all of the Fe–Fe pairs at 2.96 Å, none at 4.07 Å, none at 4.29 Å and none at 13.05 Å", "energy_meV_per_magnetic_atom": 6.5}]}, "ground_state": {"method": "r²SCAN", "program": "dft", "energy_above_hull_meV_per_atom": 54}, "notes_on_the_results": {"notes": ["By their coarse meshes of k-points, the list's energies can be several meV off.", "Spins are opposed in half of the Fe–Fe pairs at 3.00 Å and in all at 4.16 Å. The spins form alternating (110) layers, 3.0 Å apart.", "This is the lowest state found from 11 collinear starts. The list's distances and energies, per Fe, are from rougher runs with fewer k-points, on the structure relaxed from parallel spins. With the two compared states relaxed and with the full k-points, this state lies 118 meV per Fe below parallel spins. The list leaves out further states, from −26 up.", "In its magnetic order, a distortion strains the crystal by up to 1.1%, which is averaged out in the structure that is given."]}}